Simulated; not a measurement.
{"formula": "Ba3Se2S", "space_group": "Immm", "property": "Seebeck coefficient against doping and temperature", "of": {"carriers": "electrons"}, "method": {"name": "Boltzmann equation at a constant relaxation time, on HSE06's bands with spin–orbit coupling, as our own script fitted them to its levels and r²SCAN's", "program": "The DFT code and BoltzTraP2 26.3.1", "known_error": "In our only tests with gaps over 1 eV in r²SCAN, on three oxides and TiCoSb, whose gaps reach 2.2 eV, it fell short of all 14 measured coefficients, typically by a third."}, "notes": ["BoltzTraP2 interpolated the bands from 340 k-points that symmetry leaves distinct, and misses further points near the edges by about 1 meV.", "Each mass is that of one parabolic band with as many electrons and the same conductivity or Seebeck coefficient.", "The values without an axis are for grains of all orientations side by side.", "While one sign of carrier conducts, the coefficient depends on how the relaxation time changes with energy, and not on its length. The second set of values has scattering in proportion to the density of states, which in doped crystals missed measurements by more, nearly always falling short, and sometimes had the wrong sign.", "The highest power factor is sought among the dopings of 10¹⁷ to 10²¹ per cm³ that give the coefficient the carriers' own sign, and leave the Fermi level within 0.5 eV of the gap.", "Doping only moves the Fermi level in the static crystal's bands, which is crude at 10²¹ per cm³. Phonon drag and polarons are left out, and whether the crystal can be so doped or so heated isn't calculated.", "The remaining notes are on the crystal's structure and ground state.", "The gap in r²SCAN+rVV10 is typically 20 to 30% too narrow, by our tests."], "values": {"net_doping_per_cm3": [1e+18, 1e+19, 1e+20, 1e+21], "seebeck_coefficient_microvolt_per_K": {"300 K": [-496, -301, -126, -31], "600 K": [-585, -388, -198, -62], "900 K": [-638, -440, -246, -89]}, "seebeck_coefficient_with_scattering_by_density_of_states_microvolt_per_K": {"300 K": [-444, -252, -92, -17], "600 K": [-538, -341, -158, -38], "900 K": [-591, -393, -203, -58]}, "seebeck_coefficient_by_axis_microvolt_per_K": {"a": {"300 K": [-499, -303, -127, -31], "600 K": [-588, -391, -201, -63], "900 K": [-641, -443, -249, -90]}, "b": {"300 K": [-493, -298, -125, -30], "600 K": [-586, -388, -200, -60], "900 K": [-639, -441, -248, -88]}, "c": {"300 K": [-498, -302, -125, -33], "600 K": [-583, -385, -194, -62], "900 K": [-633, -435, -241, -90]}}, "conductivity_over_relaxation_time_1e18_per_ohm_m_s": {"300 K": [0.067, 0.66, 6.6, 58], "600 K": [0.065, 0.65, 6.4, 58], "900 K": [0.063, 0.63, 6.2, 58]}, "conductivity_over_relaxation_time_by_axis_1e18_per_ohm_m_s": {"a": {"300 K": [0.065, 0.65, 6.5, 61], "600 K": [0.065, 0.65, 6.5, 61], "900 K": [0.064, 0.64, 6.4, 61]}, "b": {"300 K": [0.07, 0.7, 6.8, 62], "600 K": [0.068, 0.67, 6.7, 62], "900 K": [0.066, 0.66, 6.5, 61]}, "c": {"300 K": [0.064, 0.64, 6.4, 50], "600 K": [0.062, 0.62, 6.1, 51], "900 K": [0.059, 0.59, 5.8, 52]}}, "fermi_level_above_the_conduction_band_bottom_eV": {"300 K": [-0.08, -0.02, 0.07, 0.34], "600 K": [-0.22, -0.1, 0.04, 0.34], "900 K": [-0.38, -0.2, 0.0, 0.33]}, "conductivity_mass_in_electron_masses": {"300 K": [0.42, 0.42, 0.43, 0.49], "600 K": [0.43, 0.43, 0.44, 0.48], "900 K": [0.45, 0.45, 0.45, 0.49]}, "seebeck_mass_in_electron_masses": {"300 K": [1.0, 1.0, 1.0, 1.0], "600 K": [1.0, 1.0, 1.0, 1.0], "900 K": [1.0, 1.0, 1.0, 1.1]}, "highest_power_factor_over_relaxation_time_1e10_W_per_m_K2_s": {"300 K": 10, "600 K": 27, "900 K": 49}, "doping_at_that_power_factor_per_cm3": {"300 K": 9e+19, "600 K": 2e+20, "900 K": 4e+20}, "seebeck_coefficient_at_that_power_factor_microvolt_per_K": {"300 K": -130, "600 K": -142, "900 K": -137}, "gap_of_these_bands_eV": 2.74}, "structure": {"cell": {"a": 4.618, "b": 6.543, "c": 13.868}, "sites": [["Ba", "2a", 0, 0, 0], ["Ba", "4i", 0, 0, 0.3387], ["Se", "4j", 0.5, 0, 0.1677], ["S", "2d", 0.5, 0, 0.5]], "relaxed_in": "r²SCAN+rVV10", "starting_structure": "a calculated one from the Alexandria database"}, "ground_state": {"method": "r²SCAN+rVV10", "program": "dft", "energy_above_hull_meV_per_atom": 6, "magnetic_order": "none"}, "notes_on_the_results": {"notes": ["The bands are r²SCAN's, corrected by a fit to HSE06's own levels at 49 k-points. Near the edges the fit misses a point that is left out of it by about 3 meV, on average.", "The bands have a gap of 2.74 eV, against a gap of 2.28 eV in r²SCAN with spin–orbit coupling.", "Within 0.3 eV of their bottom, the conduction bands have minima at the zone-boundary point k = (0.5, 0, 0.5) (2 valleys) and at the zone-boundary point k = (0, 0, 1) (one valley, 0.01 eV higher). Here k is in the reciprocal axes of the conventional cell. Valleys with a barrier of under 15 meV between them count as one."]}, "run_times": {"this_property": ["r²SCAN single point, 2 runs (6 atoms): 7 s (48 k-points) and 9 s (200 k-points) on 4 vCPUs (AMD EPYC).", "r²SCAN single point with band energies, 3 runs (6 atoms, 48 k-points): from 8 s (bands at 21 k-points) to 12 s (bands at 78 k-points) on 4 vCPUs (AMD EPYC), summing to 29 s.", "r²SCAN+SOC single point with band energies, 4 runs (6 atoms, 48 k-points): from 13 s (bands at 40 k-points) to 35 s (bands at 158 k-points) on 16 vCPUs, summing to 76 s.", "r²SCAN+SOC single point with band energies (6 atoms, 48 k-points, bands at 11 k-points): 19 s on 4 vCPUs (Intel Xeon).", "Gaussian-process model of a hybrid's correction to the bands, 3 runs: 2 s each on 4 vCPUs (Intel Xeon), summing to 6 s.", "HSE06+SOC single point with band energies, 2 runs (6 atoms, 32 k-points, light settings): 69 s (bands at 21 k-points) and 2.0 min (bands at 17 k-points) on 16 vCPUs (Intel Xeon).", "BoltzTraP2, band interpolation and Boltzmann transport (6 atoms, 11 bands, 340 irreducible k-points): 6 s on 4 vCPUs (Intel Xeon).", "BoltzTraP2, band interpolation and search for valleys (6 atoms, 11 bands, 340 irreducible k-points): 3 s on 4 vCPUs (Intel Xeon).", "Together these used 76 vCPU-minutes."]}}